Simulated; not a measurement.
{"formula": "SrMgAu2Ga", "space_group": "I-4m2", "property": "surface energy and work function", "of": {"face": "(1 0 1)", "terminations": ["Mg, with Au at 0.54 Å beneath it as cut", "Sr, with Ga at 1.02 Å beneath it as cut"]}, "method": {"name": "r²SCAN on a slab", "program": "dft", "known_error": "In our r²SCAN tests, work functions were 0.2 eV too low on average and up to 0.7 (37 faces of 16 crystals), and five elements' mean surface energies within 21% of measurement; compounds' are untested."}, "notes": ["The surface stress is rough: in our test on one face of a metal, it went from 0.8 to 1.9 N/m with the mesh and the thickness.", "The cut breaks 14.5 Sr–Au (3.37 Å), 10.9 Sr–Mg (3.69 Å), 7.3 Mg–Ga (3.06 Å), 3.6 Au–Ga (2.68 Å), 3.6 Mg–Au (2.68 Å) and 3.6 Sr–Ga (3.69 Å) bonds per nm², for the two new faces together.", "The slab's two sides differ, so its energy and stress are their means, and any pair of numbers is in the order of the terminations.", "The slab is bare and stoichiometric. A learned potential (PET-OMat) chose its cut and starting positions, from which r²SCAN relaxed it, with its middle held. A reconstruction may have been missed, and no other thickness was tried.", "The values leave out spin–orbit coupling."], "values": {"mean_surface_energy_J_per_m2": 0.89, "work_function_eV": [3.51, 2.41], "mean_tensile_surface_stress_averaged_over_directions_N_per_m": 0.5, "outer_atoms_move_out_from_slab_middle_A": [{"Mg": -0.14}, {"Sr": -0.24}]}, "structure": {"cell": {"a": 4.329, "c": 11.967}, "sites": [["Sr", "2a", 0, 0, 0], ["Mg", "2c", 0, 0.5, 0.25], ["Au", "4e", 0, 0, 0.3827], ["Ga", "2d", 0, 0.5, 0.75]], "relaxed_in": "r²SCAN", "starting_structure": "a calculated one from the Alexandria database", "slab": {"atoms": 20, "thickness_A": 16.3, "surface_cell": {"a": 4.33, "b": 6.72, "gamma": 108.8}}}, "ground_state": {"method": "r²SCAN", "program": "dft", "energy_above_hull_meV_per_atom": 22, "magnetic_order": "none"}, "notes_on_the_results": {"notes": ["Another cut of this face gives 0.93 J/m², as the mean of its two sides."]}, "run_times": {"this_property": ["The learned potential PET-OMat, first guess at the structure, which DFT may not use (5 atoms): 7 s on 4 vCPUs (Intel Xeon).", "The learned potential PET-OMat, screening and relaxations of candidate slabs, 3 runs (at most 112 atoms): from 34 s (1 face) to 2.4 min (13 faces) on 16 vCPUs, summing to 3.6 min.", "r²SCAN relaxation in a fixed cell, 6 runs (cell with vacuum): from 19 s (15 atoms, 81 k-points, 4 steps) to 3.3 min (40 atoms, 27 k-points, 6 steps) on 16 vCPUs, summing to 7.9 min.", "r²SCAN single point, 8 runs: from 25 s (10 atoms, 891 k-points) to 1.9 min (40 atoms, 65 k-points, cell with vacuum) on 16 vCPUs, summing to 7.7 min.", "r²SCAN single point, 3 runs (5 atoms): from 68 s (1,859 k-points) to 2.9 min (1,944 k-points) on 4 vCPUs (Intel Xeon), summing to 6.2 min.", "Together these used 5.5 vCPU-hours.", "These runs were for 6 cuts of its faces together."]}}